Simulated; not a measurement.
{"formula": "CsAsOF4", "space_group": "P2_1/c", "property": "infrared spectrum", "method": {"name": "r²SCAN, from the harmonic vibrations at Γ and the Born charges", "program": "dft", "known_error": "In our tests of r²SCAN on 200 measured infrared and Raman lines of 41 crystals, half of the frequencies were within 1.6% and nine in ten within 7%, soft ones worst, but no intensity was compared with a measurement."}, "notes": ["By symmetry, the optical modes are 21Ag + 21Bg, seen in Raman spectra alone; and 20Au + 19Bu, seen in infrared spectra alone.", "Only a few kinds of bond are examined in naming a mode's motion, so it may also stretch others.", "The lines are at their harmonic, transverse frequencies. Stability away from Γ wasn't calculated. Intensities are areas, averaged over directions and for a mole of the formula as it's written. A relative one has the largest as 100, and is null where symmetry forbids the line. Brackets give the direction of the field that is absorbed. Only the main shares of the kinetic energy are given.", "The remaining notes are on the crystal's structure and ground state.", "The gap of a halide in r²SCAN is typically 25 to 35% too narrow, by our tests."], "caution": "Some of these results are doubtful; see the notes after them.", "values": {"infrared_active_lines": 39, "strongest_line_cm-1": 611, "its_intensity_km_per_mol": 257, "total_intensity_km_per_mol": 1608, "highest_polar_longitudinal_frequency_cm-1": 733, "lines": [{"frequency_cm-1": 23, "symmetry": "Au (∥ b)", "relative_intensity": 0, "raman_active": false, "kinetic_energy": "Cs 44%, F 26%, As 25%", "motion": "shifts As₂O₂F₈ groups"}, {"frequency_cm-1": 31, "symmetry": "Bu (⊥ b)", "relative_intensity": 0, "raman_active": false, "kinetic_energy": "Cs 37%, As 29%, F 27%", "motion": "shifts As₂O₂F₈ groups"}, {"frequency_cm-1": 38, "symmetry": "Ag", "relative_intensity": null, "raman_active": true, "kinetic_energy": "Cs 60%, F 28%"}, {"frequency_cm-1": 40, "symmetry": "Bg", "relative_intensity": null, "raman_active": true, "kinetic_energy": "Cs 66%, F 24%"}, {"frequency_cm-1": 47, "symmetry": "Ag", "relative_intensity": null, "raman_active": true, "kinetic_energy": "Cs 87%"}, {"frequency_cm-1": 50, "symmetry": "Bg", "relative_intensity": null, "raman_active": true, "kinetic_energy": "Cs 51%, F 41%"}, {"frequency_cm-1": 55, "symmetry": "Ag", "relative_intensity": null, "raman_active": true, "kinetic_energy": "F 45%, Cs 37%, As 16%", "motion": "turns As₂O₂F₈ groups"}, {"frequency_cm-1": 56, "symmetry": "Bg", "relative_intensity": null, "raman_active": true, "kinetic_energy": "F 54%, Cs 30%", "motion": "turns As₂O₂F₈ groups"}, {"frequency_cm-1": 59, "symmetry": "Au (∥ b)", "relative_intensity": 0, "raman_active": false, "kinetic_energy": "Cs 78%"}, {"frequency_cm-1": 61, "symmetry": "Ag", "relative_intensity": null, "raman_active": true, "kinetic_energy": "F 57%, Cs 31%", "motion": "turns As₂O₂F₈ groups"}, {"frequency_cm-1": 63, "symmetry": "Au (∥ b)", "relative_intensity": 0, "raman_active": false, "kinetic_energy": "Cs 34%, As 30%, F 29%", "motion": "shifts As₂O₂F₈ groups"}, {"frequency_cm-1": 67, "symmetry": "Bu (⊥ b)", "relative_intensity": 9, "raman_active": false, "kinetic_energy": "Cs 56%, F 22%, As 18%"}, {"frequency_cm-1": 70, "symmetry": "Au (∥ b)", "relative_intensity": 3, "raman_active": false, "kinetic_energy": "Cs 42%, As 28%, F 24%", "motion": "shifts As₂O₂F₈ groups"}, {"frequency_cm-1": 72, "symmetry": "Bg", "relative_intensity": null, "raman_active": true, "kinetic_energy": "Cs 70%, F 24%"}, {"frequency_cm-1": 73, "symmetry": "Bg", "relative_intensity": null, "raman_active": true, "kinetic_energy": "F 63%, As 18%, Cs 17%", "motion": "turns As₂O₂F₈ groups"}, {"frequency_cm-1": 75, "symmetry": "Bu (⊥ b)", "relative_intensity": 3, "raman_active": false, "kinetic_energy": "Cs 57%, F 23%, As 17%"}, {"frequency_cm-1": 76, "symmetry": "Ag", "relative_intensity": null, "raman_active": true, "kinetic_energy": "Cs 44%, F 42%", "motion": "turns As₂O₂F₈ groups"}, {"frequency_cm-1": 81, "symmetry": "Au (∥ b)", "relative_intensity": 9, "raman_active": false, "kinetic_energy": "Cs 55%, F 22%, As 19%"}, {"frequency_cm-1": 83, "symmetry": "Bu (⊥ b)", "relative_intensity": 9, "raman_active": false, "kinetic_energy": "Cs 58%, F 22%, As 17%"}, {"frequency_cm-1": 83, "symmetry": "Ag", "relative_intensity": null, "raman_active": true, "kinetic_energy": "F 53%, Cs 39%", "motion": "turns As₂O₂F₈ groups"}, {"frequency_cm-1": 86, "symmetry": "Bg", "relative_intensity": null, "raman_active": true, "kinetic_energy": "Cs 64%, F 32%"}, {"frequency_cm-1": 124, "symmetry": "Au (∥ b)", "relative_intensity": 0, "raman_active": false, "kinetic_energy": "F 87%", "motion": "bends As₂O₂F₈ groups"}, {"frequency_cm-1": 124, "symmetry": "Bu (⊥ b)", "relative_intensity": 0, "raman_active": false, "kinetic_energy": "F 87%", "motion": "bends As₂O₂F₈ groups"}, {"frequency_cm-1": 132, "symmetry": "Au (∥ b)", "relative_intensity": 0, "raman_active": false, "kinetic_energy": "F 92%", "motion": "bends As₂O₂F₈ groups"}, {"frequency_cm-1": 132, "symmetry": "Bu (⊥ b)", "relative_intensity": 0, "raman_active": false, "kinetic_energy": "F 90%", "motion": "bends As₂O₂F₈ groups"}, {"frequency_cm-1": 169, "symmetry": "Au (∥ b)", "relative_intensity": 0, "raman_active": false, "kinetic_energy": "F 97%", "motion": "bends As₂O₂F₈ groups"}, {"frequency_cm-1": 170, "symmetry": "Bu (⊥ b)", "relative_intensity": 0, "raman_active": false, "kinetic_energy": "F 96%", "motion": "bends As₂O₂F₈ groups"}, {"frequency_cm-1": 186, "symmetry": "Ag", "relative_intensity": null, "raman_active": true, "kinetic_energy": "F 87%", "motion": "bends As₂O₂F₈ groups"}, {"frequency_cm-1": 187, "symmetry": "Bg", "relative_intensity": null, "raman_active": true, "kinetic_energy": "F 86%", "motion": "bends As₂O₂F₈ groups"}, {"frequency_cm-1": 235, "symmetry": "Ag", "relative_intensity": null, "raman_active": true, "kinetic_energy": "F 79%, As 20%", "motion": "bends As₂O₂F₈ groups"}, {"frequency_cm-1": 236, "symmetry": "Bg", "relative_intensity": null, "raman_active": true, "kinetic_energy": "F 78%, As 21%", "motion": "bends As₂O₂F₈ groups"}, {"frequency_cm-1": 243, "symmetry": "Bg", "relative_intensity": null, "raman_active": true, "kinetic_energy": "F 71%, As 28%", "motion": "bends As₂O₂F₈ groups"}, {"frequency_cm-1": 244, "symmetry": "Ag", "relative_intensity": null, "raman_active": true, "kinetic_energy": "F 71%, As 29%", "motion": "bends As₂O₂F₈ groups"}, {"frequency_cm-1": 256, "symmetry": "Au (∥ b)", "relative_intensity": 0, "raman_active": false, "kinetic_energy": "F 99%", "motion": "bends As₂O₂F₈ groups"}, {"frequency_cm-1": 256, "symmetry": "Bu (⊥ b)", "relative_intensity": 0, "raman_active": false, "kinetic_energy": "F 99%", "motion": "bends As₂O₂F₈ groups"}, {"frequency_cm-1": 273, "symmetry": "Ag", "relative_intensity": null, "raman_active": true, "kinetic_energy": "F 94%", "motion": "bends As₂O₂F₈ groups"}, {"frequency_cm-1": 274, "symmetry": "Bg", "relative_intensity": null, "raman_active": true, "kinetic_energy": "F 93%", "motion": "bends As₂O₂F₈ groups"}, {"frequency_cm-1": 290, "symmetry": "Ag", "relative_intensity": null, "raman_active": true, "kinetic_energy": "F 61%, O 39%", "motion": "bends As₂O₂F₈ groups"}, {"frequency_cm-1": 291, "symmetry": "Bg", "relative_intensity": null, "raman_active": true, "kinetic_energy": "F 62%, O 38%", "motion": "bends As₂O₂F₈ groups"}, {"frequency_cm-1": 297, "symmetry": "Ag", "relative_intensity": null, "raman_active": true, "kinetic_energy": "F 58%, As 42%", "motion": "bends As₂O₂F₈ groups"}, {"frequency_cm-1": 298, "symmetry": "Bg", "relative_intensity": null, "raman_active": true, "kinetic_energy": "F 58%, As 41%", "motion": "bends As₂O₂F₈ groups"}, {"frequency_cm-1": 311, "symmetry": "Au (∥ b)", "relative_intensity": 2, "raman_active": false, "kinetic_energy": "F 67%, As 20%", "motion": "bends As₂O₂F₈ groups"}, {"frequency_cm-1": 311, "symmetry": "Bu (⊥ b)", "relative_intensity": 13, "raman_active": false, "kinetic_energy": "F 68%, As 20%", "motion": "bends As₂O₂F₈ groups"}, {"frequency_cm-1": 341, "symmetry": "Au (∥ b)", "relative_intensity": 0, "raman_active": false, "kinetic_energy": "F 100%", "motion": "bends As₂O₂F₈ groups"}, {"frequency_cm-1": 341, "symmetry": "Bu (⊥ b)", "relative_intensity": 1, "raman_active": false, "kinetic_energy": "F 99%", "motion": "bends As₂O₂F₈ groups"}, {"frequency_cm-1": 355, "symmetry": "Bu (⊥ b)", "relative_intensity": 49, "raman_active": false, "kinetic_energy": "F 69%, As 30%", "motion": "bends As₂O₂F₈ groups"}, {"frequency_cm-1": 373, "symmetry": "Au (∥ b)", "relative_intensity": 32, "raman_active": false, "kinetic_energy": "F 72%, As 25%", "motion": "bends As₂O₂F₈ groups"}, {"frequency_cm-1": 383, "symmetry": "Bu (⊥ b)", "relative_intensity": 8, "raman_active": false, "kinetic_energy": "F 87%", "motion": "bends As₂O₂F₈ groups"}, {"frequency_cm-1": 383, "symmetry": "Ag", "relative_intensity": null, "raman_active": true, "kinetic_energy": "F 81%, As 17%", "motion": "bends As₂O₂F₈ groups"}, {"frequency_cm-1": 384, "symmetry": "Au (∥ b)", "relative_intensity": 1, "raman_active": false, "kinetic_energy": "F 87%", "motion": "bends As₂O₂F₈ groups"}, {"frequency_cm-1": 386, "symmetry": "Bg", "relative_intensity": null, "raman_active": true, "kinetic_energy": "F 70%, O 19%", "motion": "bends As₂O₂F₈ groups"}, {"frequency_cm-1": 388, "symmetry": "Ag", "relative_intensity": null, "raman_active": true, "kinetic_energy": "F 53%, O 46%", "motion": "bends As₂O₂F₈ groups"}, {"frequency_cm-1": 390, "symmetry": "Bg", "relative_intensity": null, "raman_active": true, "kinetic_energy": "F 65%, O 29%", "motion": "bends As₂O₂F₈ groups"}, {"frequency_cm-1": 437, "symmetry": "Ag", "relative_intensity": null, "raman_active": true, "kinetic_energy": "F 55%, As 44%", "motion": "bends As₂O₂F₈ groups"}, {"frequency_cm-1": 438, "symmetry": "Bg", "relative_intensity": null, "raman_active": true, "kinetic_energy": "F 57%, As 42%", "motion": "bends As₂O₂F₈ groups"}, {"frequency_cm-1": 459, "symmetry": "Bu (⊥ b)", "relative_intensity": 11, "raman_active": false, "kinetic_energy": "O 72%, F 16%", "motion": "bends As₂O₂F₈ groups"}, {"frequency_cm-1": 463, "symmetry": "Au (∥ b)", "relative_intensity": 12, "raman_active": false, "kinetic_energy": "O 70%, F 18%", "motion": "bends As₂O₂F₈ groups"}, {"frequency_cm-1": 502, "symmetry": "Au (∥ b)", "relative_intensity": 0, "raman_active": false, "kinetic_energy": "F 94%", "motion": "stretches As–F antisymmetrically"}, {"frequency_cm-1": 506, "symmetry": "Bu (⊥ b)", "relative_intensity": 2, "raman_active": false, "kinetic_energy": "F 93%", "motion": "stretches As–F antisymmetrically"}, {"frequency_cm-1": 522, "symmetry": "Ag", "relative_intensity": null, "raman_active": true, "kinetic_energy": "F 93%", "motion": "stretches As–F antisymmetrically"}, {"frequency_cm-1": 530, "symmetry": "Bg", "relative_intensity": null, "raman_active": true, "kinetic_energy": "F 93%", "motion": "stretches As–F antisymmetrically"}, {"frequency_cm-1": 546, "symmetry": "Ag", "relative_intensity": null, "raman_active": true, "kinetic_energy": "F 55%, O 36%", "motion": "stretches As–F antisymmetrically"}, {"frequency_cm-1": 551, "symmetry": "Bg", "relative_intensity": null, "raman_active": true, "kinetic_energy": "F 53%, O 38%", "motion": "stretches As–F antisymmetrically"}, {"frequency_cm-1": 570, "symmetry": "Au (∥ b)", "relative_intensity": 5, "raman_active": false, "kinetic_energy": "F 86%", "motion": "stretches As–F antisymmetrically"}, {"frequency_cm-1": 575, "symmetry": "Bu (⊥ b)", "relative_intensity": 22, "raman_active": false, "kinetic_energy": "F 86%", "motion": "stretches As–F antisymmetrically"}, {"frequency_cm-1": 606, "symmetry": "Ag", "relative_intensity": null, "raman_active": true, "kinetic_energy": "F 72%, As 27%", "motion": "stretches As–F antisymmetrically"}, {"frequency_cm-1": 611, "symmetry": "Bg", "relative_intensity": null, "raman_active": true, "kinetic_energy": "F 71%, As 28%", "motion": "stretches As–F antisymmetrically"}, {"frequency_cm-1": 611, "symmetry": "Bu (⊥ b)", "relative_intensity": 100, "raman_active": false, "kinetic_energy": "F 72%, As 28%", "motion": "stretches As–F antisymmetrically"}, {"frequency_cm-1": 612, "symmetry": "Au (∥ b)", "relative_intensity": 99, "raman_active": false, "kinetic_energy": "F 71%, As 26%", "motion": "stretches As–F antisymmetrically"}, {"frequency_cm-1": 618, "symmetry": "Bu (⊥ b)", "relative_intensity": 59, "raman_active": false, "kinetic_energy": "F 80%, As 18%", "motion": "stretches As–F"}, {"frequency_cm-1": 639, "symmetry": "Ag", "relative_intensity": null, "raman_active": true, "kinetic_energy": "O 59%, F 31%"}, {"frequency_cm-1": 640, "symmetry": "Bg", "relative_intensity": null, "raman_active": true, "kinetic_energy": "O 56%, F 33%"}, {"frequency_cm-1": 648, "symmetry": "Au (∥ b)", "relative_intensity": 0, "raman_active": false, "kinetic_energy": "F 78%", "motion": "stretches As–F"}, {"frequency_cm-1": 665, "symmetry": "Ag", "relative_intensity": null, "raman_active": true, "kinetic_energy": "F 73%, As 21%", "motion": "stretches As–F symmetrically"}, {"frequency_cm-1": 667, "symmetry": "Bg", "relative_intensity": null, "raman_active": true, "kinetic_energy": "F 72%, As 21%", "motion": "stretches As–F symmetrically"}, {"frequency_cm-1": 672, "symmetry": "Au (∥ b)", "relative_intensity": 38, "raman_active": false, "kinetic_energy": "O 69%, As 28%", "motion": "stretches As–O"}, {"frequency_cm-1": 673, "symmetry": "Bu (⊥ b)", "relative_intensity": 74, "raman_active": false, "kinetic_energy": "O 68%, As 29%", "motion": "stretches As–O"}, {"frequency_cm-1": 696, "symmetry": "Bu (⊥ b)", "relative_intensity": 56, "raman_active": false, "kinetic_energy": "O 80%", "motion": "stretches As–O"}, {"frequency_cm-1": 724, "symmetry": "Au (∥ b)", "relative_intensity": 4, "raman_active": false, "kinetic_energy": "O 71%, As 20%", "motion": "stretches As–O"}, {"frequency_cm-1": 759, "symmetry": "Ag", "relative_intensity": null, "raman_active": true, "kinetic_energy": "O 91%", "motion": "stretches As–O symmetrically"}, {"frequency_cm-1": 760, "symmetry": "Bg", "relative_intensity": null, "raman_active": true, "kinetic_energy": "O 90%", "motion": "stretches As–O symmetrically"}]}, "structure": {"cell": {"a": 5.179, "b": 6.489, "c": 14.145, "beta": 96.16}, "sites": [["Cs", "4e", 0.0984, 0.1216, 0.1558], ["As", "4e", 0.4662, 0.609, 0.0779], ["O", "4e", 0.2968, 0.0869, 0.5053], ["F", "4e", 0.2238, 0.6168, 0.1563], ["F", "4e", 0.3009, 0.685, 0.5159], ["F", "4e", 0.3543, 0.2022, 0.854], ["F", "4e", 0.376, 0.5764, 0.8426]], "relaxed_in": "r²SCAN", "starting_structure": "a calculated one from the Materials Project"}, "ground_state": {"method": "r²SCAN", "program": "dft", "energy_above_hull_meV_per_atom": 0, "magnetic_order": "none"}, "notes_on_the_results": {"notes": ["The second strongest line, at 612 cm⁻¹, is 99% as strong as the strongest, so a small error could make them change places.", "The Born charges, as means over directions and each element's atoms, are 1.37 for Cs, 3.80 for As, −1.29 for O and −0.97 for F. A line's dipole needn't follow from the mean Born charges, since their principal values run from −1.66 to −0.87 for O and from −1.54 to −0.59 for F."]}, "run_times": {"this_property": ["r²SCAN DFPT Γ-point phonons, permittivity and Born charges with their ground state (28 atoms, 24 k-points, further k-points of its own for the field's response): 40 s on 16 vCPUs (AMD EPYC)."]}}